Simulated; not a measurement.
{"series": "on α-cristobalite SiO₂(101) with 4.9 single silanols per nm²: first TiBr₄ binds at O–H and loses Br as HBr; and in this step HY replaces the grafted group's Br with Y, releasing HBr", "what_changes": "the molecule HY", "about": "These values are gathered from the members' own records, and the series may have further members that aren't given here. A pair of members is compared in the methods that have both. The methods disagree on it if two put it in opposite orders, each by more than any stated margin, and it's otherwise too close to tell if one is within that margin. Signs are counted likewise. A percentage is null where the mean size is within the margin. Agreement between methods doesn't show that they're right.", "quantities": [{"quantity": "the barrier from the lowest earlier minimum on the surface to the saddle, in eV", "methods_and_checks": ["Plane-wave PAW DFT on slabs in VASP 6.6.1, with no zero-point terms. A learned potential proposed the structures, r²SCAN+rVV10 converged them, and any other method is a single point on those. This sort of step missed our check against measurements. Against 4 measured apparent activation energies, of silanes with silica's OH and of water with Al–CH₃, with zero-point terms added, r²SCAN+rVV10 was off by 0.27 eV on average (31% of their mean size), and too low in 2. On the same structures the error was 0.26 eV (30%) in HSE06-D3(BJ), 0.28 eV (33%) in rev-vdW-DF2, 0.48 eV (56%) in RPBE. Of 5 differences over 0.3 eV between those cases, r²SCAN+rVV10 had the right sign in 3, and was off by 0.45 eV (55%) on average. One reference was measured in supercritical CO₂, and one is our slope through two measured rates. No barrier of a metal precursor, or on a nitride, was checked. As a rough test of energies, one molecule's ligand exchanges in r²SCAN+rVV10 released this share of a whole cycle's measured heat, which includes the film's condensation: 72% for Al₂O₃. These checks, and any counts of repeated searches, are from calculations in our DFT code, another code. On our DFT code's structures for 81 cases, VASP's barriers and energies differed from that code's by a mean 0.016 eV in r²SCAN+rVV10 (1.4% of their mean size), by 0.009 eV or less in HSE06-D3(BJ) and RPBE (under 1%), and by 0.031 eV in rev-vdW-DF2 (3%). In the 38 quickest of 64 cases that were repeated whole, r²SCAN+rVV10's values differed by a median 0.013 eV (1%). But three of those searches ended with another path or site, and had values up to fourfold, or 1.5 eV, apart. RPBE has no dispersion term, so can put a state that dispersion binds, as it does a large adsorbed molecule, far too high. The methods' agreement is therefore also counted without it. A value “on a cluster” is a hybrid's on the slab, corrected to the named method on a cluster that is cut from it, and so isn't independent of that hybrid's."], "members": [{"member": "H₂O", "r²SCAN+rVV10": 0.91, "CCSD(T) on a cluster": 1.14, "HSE06-D3(BJ)": 0.95, "rev-vdW-DF2": 0.82, "RPBE": 0.8, "ωB97M-V on a cluster": 1.09}, {"member": "NH₃", "r²SCAN+rVV10": 1.6, "CCSD(T) on a cluster": 1.83, "HSE06-D3(BJ)": 1.62, "rev-vdW-DF2": 1.51, "RPBE": 1.5, "ωB97M-V on a cluster": 1.78}], "agreement": {"margin": 0.03, "all methods but CCSD(T) on a cluster and RPBE and ωB97M-V on a cluster": {"on_each_member's_sign": {"agree": 2, "disagree": 0}, "on_each_pair's_order": {"agree": 1, "disagree": 0}}, "all methods": {"on_each_member's_sign": {"agree": 2, "disagree": 0}, "on_each_pair's_order": {"agree": 1, "disagree": 0}}, "HSE06-D3(BJ) against r²SCAN+rVV10": {"on_each_member's_sign": {"agree": 2, "disagree": 0}, "on_each_pair's_order": {"agree": 1, "disagree": 0}, "mean_difference": 0.03, "mean_absolute_difference_as_percent_of_the_mean_size": 2.4, "mean_absolute_difference_in_changes_between_members_as_percent_of_their_mean_size": 2.9}, "rev-vdW-DF2 against r²SCAN+rVV10": {"on_each_member's_sign": {"agree": 2, "disagree": 0}, "on_each_pair's_order": {"agree": 1, "disagree": 0}, "mean_difference": -0.09, "mean_absolute_difference_as_percent_of_the_mean_size": 7.2, "mean_absolute_difference_in_changes_between_members_as_percent_of_their_mean_size": 0.0}, "CCSD(T) on a cluster against r²SCAN+rVV10": {"on_each_member's_sign": {"agree": 2, "disagree": 0}, "on_each_pair's_order": {"agree": 1, "disagree": 0}, "mean_difference": 0.23, "mean_absolute_difference_as_percent_of_the_mean_size": 18.3, "mean_absolute_difference_in_changes_between_members_as_percent_of_their_mean_size": 0.0}, "RPBE against r²SCAN+rVV10": {"on_each_member's_sign": {"agree": 2, "disagree": 0}, "on_each_pair's_order": {"agree": 1, "disagree": 0}, "mean_difference": -0.105, "mean_absolute_difference_as_percent_of_the_mean_size": 8.4, "mean_absolute_difference_in_changes_between_members_as_percent_of_their_mean_size": 1.4}, "ωB97M-V on a cluster against r²SCAN+rVV10": {"on_each_member's_sign": {"agree": 2, "disagree": 0}, "on_each_pair's_order": {"agree": 1, "disagree": 0}, "mean_difference": 0.18, "mean_absolute_difference_as_percent_of_the_mean_size": 14.3, "mean_absolute_difference_in_changes_between_members_as_percent_of_their_mean_size": 0.0}}}, {"quantity": "the largest rise on the whole way from the reactants to the products, any desorption included, in eV", "methods_and_checks": ["Plane-wave PAW DFT on slabs in VASP 6.6.1, with no zero-point terms. A learned potential proposed the structures, r²SCAN+rVV10 converged them, and any other method is a single point on those. This sort of step missed our check against measurements. Against 4 measured apparent activation energies, of silanes with silica's OH and of water with Al–CH₃, with zero-point terms added, r²SCAN+rVV10 was off by 0.27 eV on average (31% of their mean size), and too low in 2. On the same structures the error was 0.26 eV (30%) in HSE06-D3(BJ), 0.28 eV (33%) in rev-vdW-DF2, 0.48 eV (56%) in RPBE. Of 5 differences over 0.3 eV between those cases, r²SCAN+rVV10 had the right sign in 3, and was off by 0.45 eV (55%) on average. One reference was measured in supercritical CO₂, and one is our slope through two measured rates. No barrier of a metal precursor, or on a nitride, was checked. As a rough test of energies, one molecule's ligand exchanges in r²SCAN+rVV10 released this share of a whole cycle's measured heat, which includes the film's condensation: 72% for Al₂O₃. These checks, and any counts of repeated searches, are from calculations in our DFT code, another code. On our DFT code's structures for 81 cases, VASP's barriers and energies differed from that code's by a mean 0.016 eV in r²SCAN+rVV10 (1.4% of their mean size), by 0.009 eV or less in HSE06-D3(BJ) and RPBE (under 1%), and by 0.031 eV in rev-vdW-DF2 (3%). In the 38 quickest of 64 cases that were repeated whole, r²SCAN+rVV10's values differed by a median 0.013 eV (1%). But three of those searches ended with another path or site, and had values up to fourfold, or 1.5 eV, apart. RPBE has no dispersion term, so can put a state that dispersion binds, as it does a large adsorbed molecule, far too high. The methods' agreement is therefore also counted without it. A value “on a cluster” is a hybrid's on the slab, corrected to the named method on a cluster that is cut from it, and so isn't independent of that hybrid's."], "members": [{"member": "H₂O", "r²SCAN+rVV10": 1.09, "CCSD(T) on a cluster": 1.14, "HSE06-D3(BJ)": 1.1, "rev-vdW-DF2": 0.95, "RPBE": 0.8, "ωB97M-V on a cluster": 1.09}, {"member": "NH₃", "r²SCAN+rVV10": 1.93, "CCSD(T) on a cluster": 1.89, "HSE06-D3(BJ)": 1.94, "rev-vdW-DF2": 1.8, "RPBE": 1.5, "ωB97M-V on a cluster": 1.87}], "agreement": {"margin": 0.03, "all methods but CCSD(T) on a cluster and RPBE and ωB97M-V on a cluster": {"on_each_member's_sign": {"agree": 2, "disagree": 0}, "on_each_pair's_order": {"agree": 1, "disagree": 0}}, "all methods": {"on_each_member's_sign": {"agree": 2, "disagree": 0}, "on_each_pair's_order": {"agree": 1, "disagree": 0}}, "HSE06-D3(BJ) against r²SCAN+rVV10": {"on_each_member's_sign": {"agree": 2, "disagree": 0}, "on_each_pair's_order": {"agree": 1, "disagree": 0}, "mean_difference": 0.01, "mean_absolute_difference_as_percent_of_the_mean_size": 0.7, "mean_absolute_difference_in_changes_between_members_as_percent_of_their_mean_size": 0.0}, "rev-vdW-DF2 against r²SCAN+rVV10": {"on_each_member's_sign": {"agree": 2, "disagree": 0}, "on_each_pair's_order": {"agree": 1, "disagree": 0}, "mean_difference": -0.135, "mean_absolute_difference_as_percent_of_the_mean_size": 8.9, "mean_absolute_difference_in_changes_between_members_as_percent_of_their_mean_size": 1.2}, "CCSD(T) on a cluster against r²SCAN+rVV10": {"on_each_member's_sign": {"agree": 2, "disagree": 0}, "on_each_pair's_order": {"agree": 1, "disagree": 0}, "mean_difference": 0.005, "mean_absolute_difference_as_percent_of_the_mean_size": 3.0, "mean_absolute_difference_in_changes_between_members_as_percent_of_their_mean_size": 10.7}, "RPBE against r²SCAN+rVV10": {"on_each_member's_sign": {"agree": 2, "disagree": 0}, "on_each_pair's_order": {"agree": 1, "disagree": 0}, "mean_difference": -0.36, "mean_absolute_difference_as_percent_of_the_mean_size": 23.8, "mean_absolute_difference_in_changes_between_members_as_percent_of_their_mean_size": 16.7}, "ωB97M-V on a cluster against r²SCAN+rVV10": {"on_each_member's_sign": {"agree": 2, "disagree": 0}, "on_each_pair's_order": {"agree": 1, "disagree": 0}, "mean_difference": -0.03, "mean_absolute_difference_as_percent_of_the_mean_size": 2.0, "mean_absolute_difference_in_changes_between_members_as_percent_of_their_mean_size": 7.1}}}, {"quantity": "the saddle's energy from the gas, in eV", "methods_and_checks": ["Plane-wave PAW DFT on slabs in VASP 6.6.1, with no zero-point terms. A learned potential proposed the structures, r²SCAN+rVV10 converged them, and any other method is a single point on those. This sort of step missed our check against measurements. Against 4 measured apparent activation energies, of silanes with silica's OH and of water with Al–CH₃, with zero-point terms added, r²SCAN+rVV10 was off by 0.27 eV on average (31% of their mean size), and too low in 2. On the same structures the error was 0.26 eV (30%) in HSE06-D3(BJ), 0.28 eV (33%) in rev-vdW-DF2, 0.48 eV (56%) in RPBE. Of 5 differences over 0.3 eV between those cases, r²SCAN+rVV10 had the right sign in 3, and was off by 0.45 eV (55%) on average. One reference was measured in supercritical CO₂, and one is our slope through two measured rates. No barrier of a metal precursor, or on a nitride, was checked. As a rough test of energies, one molecule's ligand exchanges in r²SCAN+rVV10 released this share of a whole cycle's measured heat, which includes the film's condensation: 72% for Al₂O₃. These checks, and any counts of repeated searches, are from calculations in our DFT code, another code. On our DFT code's structures for 81 cases, VASP's barriers and energies differed from that code's by a mean 0.016 eV in r²SCAN+rVV10 (1.4% of their mean size), by 0.009 eV or less in HSE06-D3(BJ) and RPBE (under 1%), and by 0.031 eV in rev-vdW-DF2 (3%). In the 38 quickest of 64 cases that were repeated whole, r²SCAN+rVV10's values differed by a median 0.013 eV (1%). But three of those searches ended with another path or site, and had values up to fourfold, or 1.5 eV, apart. RPBE has no dispersion term, so can put a state that dispersion binds, as it does a large adsorbed molecule, far too high. The methods' agreement is therefore also counted without it. A value “on a cluster” is a hybrid's on the slab, corrected to the named method on a cluster that is cut from it, and so isn't independent of that hybrid's."], "members": [{"member": "H₂O", "r²SCAN+rVV10": -0.16, "CCSD(T) on a cluster": 0.15, "HSE06-D3(BJ)": -0.04, "rev-vdW-DF2": -0.08, "RPBE": 0.5, "ωB97M-V on a cluster": 0.05}, {"member": "NH₃", "r²SCAN+rVV10": 0.38, "CCSD(T) on a cluster": 0.63, "HSE06-D3(BJ)": 0.41, "rev-vdW-DF2": 0.41, "RPBE": 0.94, "ωB97M-V on a cluster": 0.56}], "agreement": {"margin": 0.03, "all methods but CCSD(T) on a cluster and RPBE and ωB97M-V on a cluster": {"on_each_member's_sign": {"agree": 2, "disagree": 0}, "on_each_pair's_order": {"agree": 1, "disagree": 0}}, "all methods": {"on_each_member's_sign": {"agree": 1, "disagree": 1}, "on_each_pair's_order": {"agree": 1, "disagree": 0}}, "HSE06-D3(BJ) against r²SCAN+rVV10": {"on_each_member's_sign": {"agree": 2, "disagree": 0}, "on_each_pair's_order": {"agree": 1, "disagree": 0}, "mean_difference": 0.075, "mean_absolute_difference_as_percent_of_the_mean_size": 27.8, "mean_absolute_difference_in_changes_between_members_as_percent_of_their_mean_size": 16.7}, "rev-vdW-DF2 against r²SCAN+rVV10": {"on_each_member's_sign": {"agree": 2, "disagree": 0}, "on_each_pair's_order": {"agree": 1, "disagree": 0}, "mean_difference": 0.055, "mean_absolute_difference_as_percent_of_the_mean_size": 20.4, "mean_absolute_difference_in_changes_between_members_as_percent_of_their_mean_size": 9.3}, "CCSD(T) on a cluster against r²SCAN+rVV10": {"on_each_member's_sign": {"agree": 1, "disagree": 1}, "on_each_pair's_order": {"agree": 1, "disagree": 0}, "mean_difference": 0.28, "mean_absolute_difference_as_percent_of_the_mean_size": 103.7, "mean_absolute_difference_in_changes_between_members_as_percent_of_their_mean_size": 11.1}, "RPBE against r²SCAN+rVV10": {"on_each_member's_sign": {"agree": 1, "disagree": 1}, "on_each_pair's_order": {"agree": 1, "disagree": 0}, "mean_difference": 0.61, "mean_absolute_difference_as_percent_of_the_mean_size": 225.9, "mean_absolute_difference_in_changes_between_members_as_percent_of_their_mean_size": 18.5}, "ωB97M-V on a cluster against r²SCAN+rVV10": {"on_each_member's_sign": {"agree": 1, "disagree": 1}, "on_each_pair's_order": {"agree": 1, "disagree": 0}, "mean_difference": 0.195, "mean_absolute_difference_as_percent_of_the_mean_size": 72.2, "mean_absolute_difference_in_changes_between_members_as_percent_of_their_mean_size": 5.6}}}, {"quantity": "the adsorption energy, in eV", "methods_and_checks": ["Plane-wave PAW DFT on slabs in VASP 6.6.1, with no zero-point terms. A learned potential proposed the structures, r²SCAN+rVV10 converged them, and any other method is a single point on those. This sort of step missed our check against measurements. Against 4 measured apparent activation energies, of silanes with silica's OH and of water with Al–CH₃, with zero-point terms added, r²SCAN+rVV10 was off by 0.27 eV on average (31% of their mean size), and too low in 2. On the same structures the error was 0.26 eV (30%) in HSE06-D3(BJ), 0.28 eV (33%) in rev-vdW-DF2, 0.48 eV (56%) in RPBE. Of 5 differences over 0.3 eV between those cases, r²SCAN+rVV10 had the right sign in 3, and was off by 0.45 eV (55%) on average. One reference was measured in supercritical CO₂, and one is our slope through two measured rates. No barrier of a metal precursor, or on a nitride, was checked. As a rough test of energies, one molecule's ligand exchanges in r²SCAN+rVV10 released this share of a whole cycle's measured heat, which includes the film's condensation: 72% for Al₂O₃. These checks, and any counts of repeated searches, are from calculations in our DFT code, another code. On our DFT code's structures for 81 cases, VASP's barriers and energies differed from that code's by a mean 0.016 eV in r²SCAN+rVV10 (1.4% of their mean size), by 0.009 eV or less in HSE06-D3(BJ) and RPBE (under 1%), and by 0.031 eV in rev-vdW-DF2 (3%). In the 38 quickest of 64 cases that were repeated whole, r²SCAN+rVV10's values differed by a median 0.013 eV (1%). But three of those searches ended with another path or site, and had values up to fourfold, or 1.5 eV, apart. RPBE has no dispersion term, so can put a state that dispersion binds, as it does a large adsorbed molecule, far too high. The methods' agreement is therefore also counted without it. A value “on a cluster” is a hybrid's on the slab, corrected to the named method on a cluster that is cut from it, and so isn't independent of that hybrid's."], "members": [{"member": "H₂O", "r²SCAN+rVV10": -1.07, "CCSD(T) on a cluster": -0.99, "HSE06-D3(BJ)": -0.99, "rev-vdW-DF2": -0.9, "RPBE": -0.31, "ωB97M-V on a cluster": -1.04}, {"member": "NH₃", "r²SCAN+rVV10": -1.22, "CCSD(T) on a cluster": -1.2, "HSE06-D3(BJ)": -1.22, "rev-vdW-DF2": -1.09, "RPBE": -0.57, "ωB97M-V on a cluster": -1.22}], "agreement": {"margin": 0.03, "all methods but CCSD(T) on a cluster and RPBE and ωB97M-V on a cluster": {"on_each_member's_sign": {"agree": 2, "disagree": 0}, "on_each_pair's_order": {"agree": 1, "disagree": 0}}, "all methods": {"on_each_member's_sign": {"agree": 2, "disagree": 0}, "on_each_pair's_order": {"agree": 1, "disagree": 0}}, "HSE06-D3(BJ) against r²SCAN+rVV10": {"on_each_member's_sign": {"agree": 2, "disagree": 0}, "on_each_pair's_order": {"agree": 1, "disagree": 0}, "mean_difference": 0.04, "mean_absolute_difference_as_percent_of_the_mean_size": 3.5, "mean_absolute_difference_in_changes_between_members_as_percent_of_their_mean_size": 53.3}, "rev-vdW-DF2 against r²SCAN+rVV10": {"on_each_member's_sign": {"agree": 2, "disagree": 0}, "on_each_pair's_order": {"agree": 1, "disagree": 0}, "mean_difference": 0.15, "mean_absolute_difference_as_percent_of_the_mean_size": 13.1, "mean_absolute_difference_in_changes_between_members_as_percent_of_their_mean_size": 26.7}, "CCSD(T) on a cluster against r²SCAN+rVV10": {"on_each_member's_sign": {"agree": 2, "disagree": 0}, "on_each_pair's_order": {"agree": 1, "disagree": 0}, "mean_difference": 0.05, "mean_absolute_difference_as_percent_of_the_mean_size": 4.4, "mean_absolute_difference_in_changes_between_members_as_percent_of_their_mean_size": 40.0}, "RPBE against r²SCAN+rVV10": {"on_each_member's_sign": {"agree": 2, "disagree": 0}, "on_each_pair's_order": {"agree": 1, "disagree": 0}, "mean_difference": 0.705, "mean_absolute_difference_as_percent_of_the_mean_size": 61.6, "mean_absolute_difference_in_changes_between_members_as_percent_of_their_mean_size": 73.3}, "ωB97M-V on a cluster against r²SCAN+rVV10": {"on_each_member's_sign": {"agree": 2, "disagree": 0}, "on_each_pair's_order": {"agree": 1, "disagree": 0}, "mean_difference": 0.015, "mean_absolute_difference_as_percent_of_the_mean_size": 1.3, "mean_absolute_difference_in_changes_between_members_as_percent_of_their_mean_size": 20.0}}}, {"quantity": "the reaction energy, in eV", "methods_and_checks": ["Plane-wave PAW DFT on slabs in VASP 6.6.1, with no zero-point terms. A learned potential proposed the structures, r²SCAN+rVV10 converged them, and any other method is a single point on those. This sort of step missed our check against measurements. Against 4 measured apparent activation energies, of silanes with silica's OH and of water with Al–CH₃, with zero-point terms added, r²SCAN+rVV10 was off by 0.27 eV on average (31% of their mean size), and too low in 2. On the same structures the error was 0.26 eV (30%) in HSE06-D3(BJ), 0.28 eV (33%) in rev-vdW-DF2, 0.48 eV (56%) in RPBE. Of 5 differences over 0.3 eV between those cases, r²SCAN+rVV10 had the right sign in 3, and was off by 0.45 eV (55%) on average. One reference was measured in supercritical CO₂, and one is our slope through two measured rates. No barrier of a metal precursor, or on a nitride, was checked. As a rough test of energies, one molecule's ligand exchanges in r²SCAN+rVV10 released this share of a whole cycle's measured heat, which includes the film's condensation: 72% for Al₂O₃. These checks, and any counts of repeated searches, are from calculations in our DFT code, another code. On our DFT code's structures for 81 cases, VASP's barriers and energies differed from that code's by a mean 0.016 eV in r²SCAN+rVV10 (1.4% of their mean size), by 0.009 eV or less in HSE06-D3(BJ) and RPBE (under 1%), and by 0.031 eV in rev-vdW-DF2 (3%). In the 38 quickest of 64 cases that were repeated whole, r²SCAN+rVV10's values differed by a median 0.013 eV (1%). But three of those searches ended with another path or site, and had values up to fourfold, or 1.5 eV, apart. RPBE has no dispersion term, so can put a state that dispersion binds, as it does a large adsorbed molecule, far too high. The methods' agreement is therefore also counted without it. A value “on a cluster” is a hybrid's on the slab, corrected to the named method on a cluster that is cut from it, and so isn't independent of that hybrid's."], "members": [{"member": "H₂O", "r²SCAN+rVV10": 0.02, "CCSD(T) on a cluster": 0.08, "HSE06-D3(BJ)": 0.11, "rev-vdW-DF2": 0.05, "RPBE": 0.11, "ωB97M-V on a cluster": 0.01}, {"member": "NH₃", "r²SCAN+rVV10": 0.63, "HSE06-D3(BJ)": 0.64, "rev-vdW-DF2": 0.64, "RPBE": 0.65}], "agreement": {"margin": 0.03, "all methods but CCSD(T) on a cluster and RPBE and ωB97M-V on a cluster": {"on_each_member's_sign": {"agree": 1, "disagree": 0, "too_close_to_tell": 1}, "on_each_pair's_order": {"agree": 1, "disagree": 0}}, "all methods": {"on_each_member's_sign": {"agree": 1, "disagree": 0, "too_close_to_tell": 1}, "on_each_pair's_order": {"agree": 1, "disagree": 0}}, "HSE06-D3(BJ) against r²SCAN+rVV10": {"on_each_member's_sign": {"agree": 1, "disagree": 0, "too_close_to_tell": 1}, "on_each_pair's_order": {"agree": 1, "disagree": 0}, "mean_difference": 0.05, "mean_absolute_difference_as_percent_of_the_mean_size": 15.4, "mean_absolute_difference_in_changes_between_members_as_percent_of_their_mean_size": 13.1}, "rev-vdW-DF2 against r²SCAN+rVV10": {"on_each_member's_sign": {"agree": 1, "disagree": 0, "too_close_to_tell": 1}, "on_each_pair's_order": {"agree": 1, "disagree": 0}, "mean_difference": 0.02, "mean_absolute_difference_as_percent_of_the_mean_size": 6.2, "mean_absolute_difference_in_changes_between_members_as_percent_of_their_mean_size": 3.3}, "RPBE against r²SCAN+rVV10": {"on_each_member's_sign": {"agree": 1, "disagree": 0, "too_close_to_tell": 1}, "on_each_pair's_order": {"agree": 1, "disagree": 0}, "mean_difference": 0.055, "mean_absolute_difference_as_percent_of_the_mean_size": 16.9, "mean_absolute_difference_in_changes_between_members_as_percent_of_their_mean_size": 11.5}}}]}